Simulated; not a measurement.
{"formula": "Y2RhGeSi", "space_group": "C2/m", "property": "electric field gradients and quadrupole couplings", "method": {"name": "r²SCAN", "program": "dft", "known_error": "In our tests on 74 crystals, 83 quadrupole couplings of various elements lay typically 10% from the measured ones, and within 25% four times in five, though small ones can be far off."}, "notes": ["The gradients are for atoms at rest. Vzz is the tensor's principal value of largest size. A coupling is the size of eQVzz/h, for the isotope's tabulated quadrupole moment Q (Stone, IAEA, INDC(NDS)-0833, 2021). A site's number counts its element's sites in the structure's order."], "caution": "Some of these results are doubtful; see the notes after them.", "structure": {"cell": {"a": 10.436, "b": 4.292, "c": 10.202, "beta": 117.36}, "sites": [["Y", "4i", 0.0097, 0, 0.3288], ["Y", "4i", 0.1893, 0, 0.1112], ["Rh", "4i", 0.2758, 0, 0.6623], ["Ge", "4i", 0.3539, 0, 0.4415], ["Si", "4i", 0.489, 0, 0.1146]], "relaxed_in": "r²SCAN", "starting_structure": "a calculated one from the Open Quantum Materials Database"}, "values": {"sites": {"Y1": {"Vzz_1e21_V_per_m2": -3.58, "asymmetry": 0.58}, "Y2": {"Vzz_1e21_V_per_m2": -2.71, "asymmetry": 0.83}, "Rh": {"Vzz_1e21_V_per_m2": 8.33, "asymmetry": 0.12}, "Ge": {"Vzz_1e21_V_per_m2": 9.78, "asymmetry": 0.87, "Vzz_axis": "along a", "isotope": "73Ge", "quadrupole_coupling_size_MHz": 46.3, "highest_NQR_line_MHz": 7.23}, "Si": {"Vzz_1e21_V_per_m2": 2.45, "asymmetry": 0.28}}}, "ground_state": {"method": "r²SCAN", "program": "dft", "energy_above_hull_meV_per_atom": 89, "magnetic_order": "none"}, "notes_on_the_results": {"notes": ["By Löwdin's projections, Ge's p orbital along the axis of Vzz holds 0.90 electrons, and the two across it 1.07 each on average. These counts move charge from anions to cations, so they compare only between sites with like neighbours, and to about 0.03 electron. In our tests an imbalance of under 0.2 electron followed the gradient poorly.", "At Y1, Y2, Rh and Si, a coarser mesh of k-points may change the gradient by up to a quarter, or by 0.04 × 10²¹ V/m² where it is small.", "Where the asymmetry is near 1, Vzz's sign and axis say little."]}, "run_times": {"this_property": ["r²SCAN single point with electric field gradients, 2 runs (10 atoms): 12 s (960 k-points) and 21 s (2,304 k-points) on 16 vCPUs (AMD EPYC).", "r²SCAN single point (10 atoms, 480 k-points): 12 s on 16 vCPUs (AMD EPYC).", "Together these used 12 vCPU-minutes."]}}